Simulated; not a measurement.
{"formula": "Ba5TeS4", "space_group": "C2/m", "property": "lattice thermal conductivity", "of": {"temperature_K": 600}, "method": {"name": "the phonons' Boltzmann equation with three-phonon, four-phonon and isotope scattering, and wave-like tunnelling between branches, on forces from r²SCAN+rVV10", "program": "The DFT code, phono3py 4.13 and FourPhonon 1.3, with our own scripts for the force constants", "known_error": "In our test of r²SCAN near 300 K on 7 crystals with such strongly damped phonons, it was typically a factor of 1.4 from the measured value, and mostly too low."}, "notes": ["Te and S are ordered here on sites with like surroundings, over which a real sample may mix them at random. The conductivity is the ordered model's. Scattering by disorder is left out, so the disordered alloy's may be several times lower, above all where it mixes unlike masses.", "The conductivity is a mean over directions, for the perfect lattice as it is at 0 K, whether or not that survives to this temperature.", "The force constants were fitted to the forces in 142 randomly displaced supercells, with Born charges found by perturbation theory with r²SCAN.", "The strongest bonds set the cubic forces' share, which says little of a loosely held atom.", "The carriers' medians are weighted by the heat that each mode carries, and that of the free path needn't be the product of the other two. These medians follow whichever modes still carry the heat, so more scattering can raise them.", "Branches are counted from the lowest at each wavevector.", "The phonons' mesh has 1,050 wavevectors, and a listed mode's share of the heat is that of all its equivalent wavevectors together. The modes nearest Γ also stand for the longer waves that the mesh misses, so their shares, and those of the lowest frequencies, depend on the mesh.", "Tunnelling between branches is in the conductivity, and is left out of the shares of the heat and of the medians.", "An element's sites are numbered in the order in which the structure lists them.", "Wavevectors q are in the reciprocal axes of the conventional cell.", "The values leave out spin–orbit coupling.", "The remaining notes are on the crystal's structure and ground state.", "The gap in r²SCAN+rVV10 is typically 20 to 30% too narrow, by our tests.", "With spin–orbit coupling a gap in r²SCAN+rVV10 is usually too narrow, so it needn't be nearer the real one than the gap without."], "caution": "Some of these results are doubtful; see the notes after them.", "values": {"conductivity_W_per_m_K": 1.5, "conductivity_by_axis_W_per_m_K": {"a": 1.4, "b": 1.7, "c": 1.5}, "principal_conductivities_W_per_m_K": [1.2, 1.6, 1.7], "isotopically_pure_conductivity_W_per_m_K": 1.5, "conductivity_in_100_nm_grains_W_per_m_K": 1.1, "conductivity_by_axis_within_one_100_nm_grain_W_per_m_K": {"a": 1.1, "b": 1.2, "c": 1.1}, "frequency_below_which_heat_is_carried_in_100_nm_grains_cm-1": {"50%": 42, "90%": 93}, "percent_of_heat_by_the_lowest_three_branches_in_100_nm_grains": 69, "lattice_thermal_diffusivity_mm2_per_s": 1.2, "isochoric_heat_capacity_MJ_per_m3_K": 1.19, "heat_carriers": {"median_free_path_nm": 24, "median_speed_km_per_s": 1.9, "median_lifetime_ps": 11, "percent_of_heat_capacity_that_carries_half_the_heat": 0.95}, "frequency_below_which_heat_is_carried_cm-1": {"50%": 33, "90%": 82}, "percent_of_heat_by_frequency_cm-1": {"0 to 20": 24, "20 to 40": 38, "40 to 60": 21, "60 to 80": 7, "80 to 100": 5, "100 to 120": 3, "over 120": 3}, "percent_of_heat_by_branch": {"1": 39, "2": 21, "3": 17, "4": 3, "5": 3, "6": 1, "7 to 30": 15}, "modes_that_carry_the_most_heat": [{"branch": 1, "at": "q = (0, 1/15, 0)", "equivalent_wavevectors": 2, "frequency_cm-1": 9, "speed_km_per_s": 1.9, "lifetime_ps": 240, "percent_of_heat": 3.1}, {"branch": 2, "at": "q = (1/5, 1/15, −1/7)", "equivalent_wavevectors": 4, "frequency_cm-1": 13, "speed_km_per_s": 1.9, "lifetime_ps": 160, "percent_of_heat": 3.0}, {"branch": 1, "at": "q = (1/5, 1/15, −1/7)", "equivalent_wavevectors": 4, "frequency_cm-1": 13, "speed_km_per_s": 1.9, "lifetime_ps": 120, "percent_of_heat": 2.3}, {"branch": 1, "at": "q = (1/5, 0, −1/7)", "equivalent_wavevectors": 2, "frequency_cm-1": 9, "speed_km_per_s": 1.9, "lifetime_ps": 180, "percent_of_heat": 2.1}, {"branch": 3, "at": "q = (0, 1/15, 0)", "equivalent_wavevectors": 2, "frequency_cm-1": 19, "speed_km_per_s": 4.0, "lifetime_ps": 28, "percent_of_heat": 1.5}, {"branch": 3, "at": "q = (1/5, 0, −1/7)", "equivalent_wavevectors": 2, "frequency_cm-1": 20, "speed_km_per_s": 3.9, "lifetime_ps": 30, "percent_of_heat": 1.5}, {"branch": 3, "at": "q = (0, 1/15, 1/7)", "equivalent_wavevectors": 4, "frequency_cm-1": 27, "speed_km_per_s": 3.9, "lifetime_ps": 16, "percent_of_heat": 1.3}, {"branch": 1, "at": "q = (1/5, 1/15, 0)", "equivalent_wavevectors": 4, "frequency_cm-1": 14, "speed_km_per_s": 2.4, "lifetime_ps": 41, "percent_of_heat": 1.3}], "heat_capacity_weighted_anharmonic_linewidth_percent_of_frequency": 6.8, "cubic_forces_at_classical_thermal_displacements_percent_of_harmonic": 27, "four_phonon_percent_of_heat_carrying_phonons_scattering": 11, "tunnelling_percent_of_conductivity": 13}, "structure": {"cell": {"a": 15.266, "b": 4.602, "c": 11.308, "beta": 119.46}, "sites": [["Ba", "2a", 0, 0, 0], ["Ba", "4i", 0.2048, 0, 0.8124], ["Ba", "4i", 0.3913, 0, 0.6101], ["Te", "2c", 0, 0, 0.5], ["S", "4i", 0.2019, 0, 0.2937], ["S", "4i", 0.4029, 0, 0.0996]], "relaxed_in": "r²SCAN+rVV10", "starting_structure": "a calculated one from the Alexandria database"}, "ground_state": {"method": "r²SCAN+rVV10", "program": "dft", "energy_above_hull_meV_per_atom": 28, "magnetic_order": "none"}, "notes_on_the_results": {"notes": ["The direction of the lowest principal value lies 23° from the normal to b and c.", "The conductivity would be 12% higher without four-phonon scattering, and unchanged in the relaxation-time approximation.", "Our own correction for the longest sound waves, which phono3py's mesh samples poorly, gives 10% of the conductivity.", "The grains' walls are taken to scatter every phonon. The conductivity in grains includes 0.19 W/(m K) of tunnelling, which was calculated again with the walls' scattering added to the modes' widths. The values by axis within one grain include tunnelling.", "Tunnelling isn't calculated again for the mean values without four-phonon scattering and with one isotope of each element, but is held at 0.19 W/(m K).", "By the fitted force constants, the lowest optical mode at Γ is 55 cm⁻¹, moving the atoms mostly along b, with 70% of its kinetic energy on Ba (29% on Ba2 and 27% on Ba3) and 26% on Te; and the lowest mode of the waves that double the cell, at q = (0, 0, 1/2), is 34 cm⁻¹, moving the atoms mostly along b, with 64% of its kinetic energy on Ba (50% on Ba3 and 14% on Ba2) and 28% on Te. Under 40 cm⁻¹ the fit can be off by tens of cm⁻¹, and can hide a weak instability. A mode can be low because its atoms are heavy, so these shares needn't show which atom is held most loosely.", "At 600 K its phonons are strongly damped. Heat then also shifts their frequencies, which is left out, and can change the value by a third or more.", "A separate calculation of its harmonic spectrum, by frozen waves, found no imaginary mode at its own wavevectors."]}, "run_times": {"this_property": ["Drawing of randomly displaced supercells: 1 s on 4 vCPUs (AMD EPYC).", "r²SCAN+rVV10 single point, 146 runs: from 5 s (30 atoms, 2×2×2 k-mesh) to 37 s (50 atoms, 18 k-points) on 16 vCPUs (AMD EPYC), summing to 29 min.", "r²SCAN DFPT permittivity and Born charges with their ground state (10 atoms, 48 k-points, further k-points of its own for the field's response): 28 s on 16 vCPUs (AMD EPYC).", "phono3py and FourPhonon, phonon Boltzmann transport with three-phonon scattering and randomly sampled four-phonon processes, after a fit of force constants to given forces (10 atoms, 1,050 three-phonon q-points): 6.1 min on 16 vCPUs (AMD EPYC).", "Together these used 9.4 vCPU-hours."]}}